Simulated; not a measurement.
{"series": "The Cu adatom on Cu2Al3 (D513)", "what_changes": "the face", "about": "These values are gathered from the members' own records, and the series may have further members that aren't given here. A pair of members is compared in the methods that have both. The methods disagree on it if two put it in opposite orders, each by more than any stated margin, and it's otherwise too close to tell if one is within that margin. Signs are counted likewise. A percentage is null where the mean size is within the margin. Agreement between methods doesn't show that they're right.", "quantities": [{"quantity": "its migration barrier in the easiest direction, in eV", "methods_and_checks": ["Plane-wave DFT, on the structures of each member's meta-GGA, which began from a learned potential's search. PBEsol and RPBE are single points. A migration barrier is the highest saddle of the lowest route found on which the defect advances without end, over the lowest form that has the same atoms, which needn't lie on that route. The faces are bare and relaxed, and are ideal cuts unless a note says otherwise. A plane's energy here is the mean of an ideal cut's two sides, so a single face of another plane can be lower. This method missed its lab check. The main method differed from 11 measured barriers of a metal's own adatom, on faces of Al, Cu, Ir, Rh and W, by 22% on average (9 too high), and gave no value for 1 more. Our limit for passing is 20%. Vacancies, formation energies and compounds' faces are unchecked."], "members": [{"member": "(0001)", "note": "Its cell has 90 sites. A route's highest point is one of its forms, since no barrier beyond that was resolved. A limiting hop's elastic band was stopped when it had nearly converged, or the program doubted it. We chose this cut among ideal ones. In r²SCAN the Al adatom on (0001) forms for under 0.15 eV, so in equilibrium this face wouldn't stay as it was cut. In r²SCAN the Cu adatom on (0001) forms for under 0.15 eV, so in equilibrium this face wouldn't stay as it was cut.", "r²SCAN": 1.37, "PBEsol": 1.34, "RPBE": 1.08}, {"member": "(0001), in a rearranged cut", "note": "Its cell has 90 sites. Its face's top atoms have shifted, to a form that DFT puts under the ideal cut. In r²SCAN the Al adatom on (0001) forms for under 0.15 eV, so in equilibrium this face wouldn't stay in this form. In r²SCAN the Cu adatom on (0001) forms for under 0.15 eV, so in equilibrium this face wouldn't stay in this form.", "r²SCAN": 1.24, "PBEsol": 1.22, "RPBE": 0.96}, {"member": "(10-10)", "note": "Its cell has 84 sites. In r²SCAN the Cu adatom on (10-10) rests at 0 K as Cu on Al's site and Al adatom, which is 0.38 eV lower, and its barrier counts from there. From the route's own lowest form its barrier is 0.39 eV in r²SCAN. On the potential it also had a lower form that was too wide, deep or tangled to be followed. In r²SCAN the Al adatom on (10-10) forms for under 0.15 eV, so in equilibrium this face wouldn't stay as it was cut. In r²SCAN the Cu vacancy on (10-10) forms for under 0.15 eV, so in equilibrium this face wouldn't stay as it was cut.", "r²SCAN": 0.77, "PBEsol": 0.84, "RPBE": 0.51}, {"member": "(11-20)", "note": "Its cell has 100 sites. In r²SCAN the Al adatom on (11-20) forms for under 0.15 eV, so in equilibrium this face wouldn't stay as it was cut. In r²SCAN the Cu adatom on (11-20) forms for under 0.15 eV, so in equilibrium this face wouldn't stay as it was cut.", "r²SCAN": 1.63, "PBEsol": 1.65, "RPBE": 1.37}], "agreement": {"margin": 0.05, "all methods": {"on_each_member's_sign": {"agree": 4, "disagree": 0}, "on_each_pair's_order": {"agree": 6, "disagree": 0}}, "PBEsol against r²SCAN": {"on_each_member's_sign": {"agree": 4, "disagree": 0}, "on_each_pair's_order": {"agree": 6, "disagree": 0}, "mean_difference": 0.01, "mean_absolute_difference_as_percent_of_the_mean_size": 2.8, "mean_absolute_difference_in_changes_between_members_as_percent_of_their_mean_size": 12.5}, "RPBE against r²SCAN": {"on_each_member's_sign": {"agree": 4, "disagree": 0}, "on_each_pair's_order": {"agree": 6, "disagree": 0}, "mean_difference": -0.272, "mean_absolute_difference_as_percent_of_the_mean_size": 21.8, "mean_absolute_difference_in_changes_between_members_as_percent_of_their_mean_size": 4.1}}}, {"quantity": "its activation energy in the easiest direction, with its effective formation from the bulk at the exact composition, in eV", "methods_and_checks": ["Plane-wave DFT, on the structures of each member's meta-GGA, which began from a learned potential's search. PBEsol and RPBE are single points. A migration barrier is the highest saddle of the lowest route found on which the defect advances without end, over the lowest form that has the same atoms, which needn't lie on that route. The faces are bare and relaxed, and are ideal cuts unless a note says otherwise. A plane's energy here is the mean of an ideal cut's two sides, so a single face of another plane can be lower. This method missed its lab check. The main method differed from 11 measured barriers of a metal's own adatom, on faces of Al, Cu, Ir, Rh and W, by 22% on average (9 too high), and gave no value for 1 more. Our limit for passing is 20%. Vacancies, formation energies and compounds' faces are unchecked."], "members": [{"member": "(0001)", "note": "Its cell has 90 sites. A route's highest point is one of its forms, since no barrier beyond that was resolved. A limiting hop's elastic band was stopped when it had nearly converged, or the program doubted it. We chose this cut among ideal ones. In r²SCAN the Al adatom on (0001) forms for under 0.15 eV, so in equilibrium this face wouldn't stay as it was cut. In r²SCAN the Cu adatom on (0001) forms for under 0.15 eV, so in equilibrium this face wouldn't stay as it was cut.", "PBEsol": 1.5}, {"member": "(10-10)", "note": "Its cell has 84 sites. In r²SCAN the Cu adatom on (10-10) rests at 0 K as Cu on Al's site and Al adatom, which is 0.38 eV lower, and its barrier counts from there. From the route's own lowest form its barrier is 0.39 eV in r²SCAN. On the potential it also had a lower form that was too wide, deep or tangled to be followed. In r²SCAN the Al adatom on (10-10) forms for under 0.15 eV, so in equilibrium this face wouldn't stay as it was cut. In r²SCAN the Cu vacancy on (10-10) forms for under 0.15 eV, so in equilibrium this face wouldn't stay as it was cut.", "r²SCAN": 1.17, "PBEsol": 1.17, "RPBE": 0.91}]}]}